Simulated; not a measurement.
{"material": "amorphous SiO₂/largely crystalline HfO₂ with an oxide layer of 75% Ba and 25% Rb", "family": "dipole layers between amorphous silica and largely crystalline hafnia", "design": {"dopant": "Ba", "codopant": "Rb", "share": 25}, "added_cations_1e14_per_cm2": {"Ba": 5.44, "Rb": 1.81}, "method": "Learned potentials made this structure. NEP89 quenched the two films, and PET-MAD relaxed them, and then, with every mass set to 25 u, melted the middle of the stack at 5000 K, held it at 3200 K for 4.5 ps, cooled it to 1400 K in 9 ps and then to 100 K, and relaxed it. r²SCAN at 500 eV (PAW, Γ point, dipole correction) then relaxed it for up to 12 steps, towards 0.12 eV/Å. Atoms tagged 0 stayed where the potentials put them, and those tagged 2 moved as one body. The undoped stacks' and crystalline oxides' values were calculated beforehand in the DFT code, with the same PAW files. A threshold shift is the vacuum step of a blank, which is the same stack with a layer of HfO₂, less this stack's.", "check_against_measurements": "This method missed its check: for six elements, differences between mean shifts were 0.32 V off, where 0.25 was allowed and predicting no change gives 0.44. That supports a large change's direction, and not its size. The other quantities are unchecked. No measured shift was compared for Ba. No measured shift was compared for Rb.", "limits": "There is no silicon channel, gate metal or fixed charge, and the layer was put at the interface by hand. The potentials have no explicit long-range electrostatics. PET-MAD's energies favour large dipoles more than r²SCAN's do, so it probably exaggerates differences between layers. The slab's free faces can set its gap. The melt's height is fixed by an assumed volume for each oxide, which the added thickness mostly repeats.", "note": "This is one small glass. Its step scatters from glass to glass by 0.6 to 1.2 V, depending on the layer, so only the mean of many is a prediction. A state's shares are as the DFT code divides it among the atoms, and another division would give other shares.", "zero_of_the_shifts": "The blank only adds HfO₂ to HfO₂, which should shift nothing, yet its vacuum step lies 0.26 ± 0.05 V from that of the stack with no layer, for an unknown cause. So the zero of these shifts is unsure by about that much, and those from the blank were mostly more negative than the measured ones.", "threshold_shift_of_all_cells_V": {"mean": -1.419, "standard_error": 0.091, "cells": 123, "mean_from_the_stack_with_no_layer": -1.155}, "r2SCAN": {"vacuum_step_hafnia_less_silica_eV": -0.298, "slab_gap_eV": 3.828, "highest_filled_state_shares": {"O": 0.94, "Si": 0.0, "Hf": 0.02, "Ba": 0.05, "Rb": 0.0}, "lowest_empty_state_shares": {"O": 0.64, "Si": 0.15, "Hf": 0.05, "Ba": 0.12, "Rb": 0.04}, "threshold_shift_V": -1.347, "largest_force_left_eV_per_angstrom": 0.102, "dopants": {"Ba": {"effective_coordination_number": 5.3, "oxygen_bond_angstrom": 2.68, "share_of_its_oxygens_on_Si": 0.55, "share_of_its_oxygens_on_Hf": 0.52}, "Rb": {"effective_coordination_number": 7.13, "oxygen_bond_angstrom": 3.071, "share_of_its_oxygens_on_Si": 0.81, "share_of_its_oxygens_on_Hf": 0.31}}, "Si_O_Si_bridges": 44, "oxygens_on_one_Si": 8, "O_O_bonds": 0}, "structure_from_the_learned_potentials": {"cell_angstrom": [10.5, 10.5, 30.0], "elements": "O O O O O O Si Si Si O O O Si O Si Si Si Si O O O O O Si O O O Si O O Si O O O Si O O O Si O O Si O O O O O Si Si O Si O O O O O Si O O Si O Si O Si Si Si O O Si O O O O Hf Hf O Hf Hf O O Hf O O O Hf O O O O O O O Hf O Hf O O O O O Hf Hf O O O Hf Hf Hf O Hf O Hf O O O Hf O Hf O O O O O Hf O O O O O Hf O O Hf O Hf O O O Hf O O Hf Hf O Ba Ba O Ba Ba O Ba O Rb Rb O Ba O O O", "tags": "110011000000110100011000011101011011011011000001000010111000010101010111122221121222212121222121212221222112111121121212212111122212111111112212111111111111111", "positions_angstrom": [[0.028, 6.556, 12.782], [3.316, 5.746, 11.119], [2.245, 6.961, 6.221], [9.739, 0.756, 5.434], [1.649, 0.885, 11.366], [5.756, 10.204, 10.926], [4.377, 3.445, 7.002], [8.325, 4.834, 6.783], [2.793, 5.748, 7.149], [3.972, 4.904, 6.37], [1.731, 2.239, 9.073], [9.006, 8.667, 5.762], [5.625, 10.467, 12.599], [4.869, 9.444, 13.527], [6.05, 4.673, 9.011], [8.45, 1.073, 12.813], [5.438, 9.182, 6.839], [8.047, 7.608, 6.559], [8.058, 1.578, 7.205], [3.472, 2.746, 11.155], [3.979, 7.972, 10.757], [2.16, 9.079, 7.972], [0.265, 2.458, 7.011], [9.608, 6.411, 8.794], [4.755, 3.789, 8.563], [7.07, 4.084, 10.131], [2.593, 7.297, 13.221], [0.543, 10.194, 11.546], [3.973, 8.956, 6.163], [8.349, 4.741, 12.547], [6.451, 1.424, 7.083], [7.953, 2.264, 11.792], [0.809, 7.682, 15.08], [10.213, 9.863, 7.642], [9.215, 5.828, 13.539], [9.283, 6.205, 10.314], [1.187, 9.284, 5.564], [5.566, 6.105, 9.629], [4.421, 2.932, 12.534], [9.506, 5.06, 7.895], [8.157, 6.975, 13.852], [1.009, 7.668, 13.454], [5.422, 9.258, 8.482], [1.712, 4.614, 7.621], [3.032, 2.526, 6.889], [6.487, 8.022, 6.432], [5.645, 2.652, 6.371], [4.018, 6.581, 9.881], [9.346, 2.083, 6.345], [3.34, 6.514, 8.462], [2.411, 8.58, 6.436], [6.914, 4.845, 7.63], [5.016, 1.447, 12.796], [8.411, 7.38, 8.168], [0.496, 9.437, 10.117], [9.613, 0.322, 11.913], [2.661, 1.615, 10.304], [0.404, 7.352, 8.565], [8.251, 6.157, 5.846], [1.647, 2.975, 7.643], [6.047, 0.08, 6.279], [3.785, 7.022, 12.154], [5.942, 1.275, 8.616], [7.327, 3.739, 11.704], [10.173, 9.781, 6.02], [5.19, 0.071, 9.452], [8.738, 3.546, 5.861], [3.652, 0.54, 9.625], [0.667, 8.96, 8.585], [5.826, 3.824, 12.332], [0.86, 9.136, 12.753], [5.657, 4.022, 16.718], [1.88, 6.794, 20.606], [2.037, 4.399, 23.033], [9.034, 4.393, 23.039], [0.285, 0.258, 22.742], [0.291, 6.983, 24.135], [7.408, 8.14, 20.378], [5.506, 8.937, 20.75], [7.288, 5.508, 22.754], [9.176, 0.228, 19.116], [7.288, 0.259, 22.748], [5.54, 5.839, 24.566], [0.27, 2.98, 22.55], [3.787, 1.73, 24.134], [9.158, 6.954, 20.48], [2.035, 0.59, 24.552], [7.455, 4.053, 18.773], [5.534, 3.027, 24.519], [1.993, 9.385, 20.845], [2.046, 8.283, 24.498], [3.804, 8.232, 22.546], [0.282, 1.731, 24.134], [8.93, 5.763, 17.125], [3.795, 6.985, 24.134], [0.14, 4.297, 18.982], [9.041, 8.28, 24.512], [9.913, 5.073, 14.794], [2.041, 5.843, 24.558], [2.029, 3.029, 24.5], [5.541, 9.644, 23.03], [0.333, 8.098, 20.296], [9.037, 0.585, 24.559], [3.79, 0.259, 22.74], [5.545, 8.281, 24.509], [8.874, 5.505, 19.105], [7.215, 3.025, 20.46], [5.54, 4.394, 23.042], [3.443, 9.036, 18.659], [3.977, 2.939, 20.398], [2.027, 3.938, 20.788], [5.463, 5.438, 18.165], [5.532, 0.584, 24.557], [5.565, 4.238, 20.95], [3.93, 6.403, 19.262], [7.284, 1.731, 24.141], [5.725, 1.803, 20.107], [9.036, 9.644, 23.032], [8.829, 1.736, 20.449], [9.044, 5.837, 24.563], [3.795, 2.98, 22.553], [7.253, 10.429, 12.916], [3.792, 5.507, 22.749], [2.048, 0.067, 18.714], [3.676, 3.573, 13.763], [2.752, 0.47, 16.929], [1.834, 5.16, 16.947], [9.028, 3.028, 24.517], [7.283, 2.978, 22.556], [2.039, 9.649, 23.026], [9.124, 9.451, 20.918], [0.287, 5.505, 22.748], [3.62, 8.057, 20.374], [3.191, 1.283, 19.745], [0.104, 2.926, 20.416], [6.934, 6.517, 19.265], [9.002, 4.243, 20.933], [7.658, 9.3, 18.831], [2.058, 5.375, 19.091], [0.501, 6.813, 18.451], [0.285, 8.23, 22.549], [7.293, 6.985, 24.141], [0.251, 6.18, 16.448], [7.294, 8.229, 22.551], [7.355, 7.666, 11.335], [6.021, 5.52, 14.692], [5.199, 6.782, 12.772], [3.618, 8.638, 15.72], [5.555, 0.122, 18.37], [5.204, 6.772, 16.764], [3.255, 3.007, 16.222], [0.495, 1.456, 19.124], [8.45, 9.396, 15.533], [0.779, 4.339, 11.206], [8.245, 1.033, 17.618], [8.29, 3.1, 16.306], [3.716, 4.015, 18.711], [0.247, 9.431, 18.717], [8.831, 1.539, 14.262]]}, "structure_after_r2SCAN": {"cell_angstrom": [10.5, 10.5, 30.0], "elements": "O O O O O O Si Si Si O O O Si O Si Si Si Si O O O O O Si O O O Si O O Si O O O Si O O O Si O O Si O O O O O Si Si O Si O O O O O Si O O Si O Si O Si Si Si O O Si O O O O Hf Hf O Hf Hf O O Hf O O O Hf O O O O O O O Hf O Hf O O O O O Hf Hf O O O Hf Hf Hf O Hf O Hf O O O Hf O Hf O O O O O Hf O O O O O Hf O O Hf O Hf O O O Hf O O Hf Hf O Ba Ba O Ba Ba O Ba O Rb Rb O Ba O O O", "tags": "110011000000110100011000011101011011011011000001000010111000010101010111122221121222212121222121212221222112111121121212212111122212111111112212111111111111111", "positions_angstrom": [[0.086, 6.597, 12.574], [3.357, 5.756, 11.104], [2.245, 6.961, 6.221], [9.739, 0.756, 5.434], [1.652, 0.923, 11.351], [5.74, 10.282, 10.917], [4.377, 3.445, 7.002], [8.325, 4.834, 6.783], [2.793, 5.748, 7.149], [3.972, 4.904, 6.37], [1.731, 2.239, 9.073], [9.006, 8.667, 5.762], [5.617, 10.529, 12.594], [4.84, 9.483, 13.462], [6.05, 4.673, 9.011], [8.474, 1.067, 12.712], [5.438, 9.182, 6.839], [8.047, 7.608, 6.559], [8.058, 1.578, 7.205], [3.561, 2.703, 11.026], [4.001, 7.987, 10.713], [2.16, 9.079, 7.972], [0.265, 2.458, 7.011], [9.608, 6.411, 8.794], [4.755, 3.789, 8.563], [7.089, 4.031, 10.053], [2.581, 7.363, 13.122], [0.534, 10.241, 11.495], [3.973, 8.956, 6.163], [8.336, 4.748, 12.421], [6.451, 1.424, 7.083], [7.911, 2.254, 11.738], [0.737, 7.696, 14.925], [10.213, 9.863, 7.642], [9.251, 5.87, 13.298], [9.256, 6.199, 10.302], [1.187, 9.284, 5.564], [5.586, 6.11, 9.613], [4.423, 2.973, 12.434], [9.506, 5.06, 7.895], [8.236, 7.053, 13.611], [0.992, 7.712, 13.319], [5.422, 9.258, 8.482], [1.712, 4.614, 7.621], [3.032, 2.526, 6.889], [6.487, 8.022, 6.432], [5.645, 2.652, 6.371], [4.039, 6.586, 9.865], [9.346, 2.083, 6.345], [3.34, 6.514, 8.462], [2.411, 8.58, 6.436], [6.914, 4.845, 7.63], [5.032, 1.519, 12.837], [8.411, 7.38, 8.168], [0.544, 9.444, 10.098], [9.556, 0.31, 11.725], [2.674, 1.586, 10.258], [0.404, 7.352, 8.565], [8.251, 6.157, 5.846], [1.647, 2.975, 7.643], [6.047, 0.08, 6.279], [3.81, 7.054, 12.12], [5.942, 1.275, 8.616], [7.325, 3.735, 11.627], [10.173, 9.781, 6.02], [5.173, 0.077, 9.437], [8.738, 3.546, 5.861], [3.614, 0.487, 9.555], [0.667, 8.96, 8.585], [5.822, 3.86, 12.241], [0.831, 9.209, 12.712], [5.519, 3.906, 16.41], [1.729, 6.771, 20.26], [1.862, 4.365, 22.618], [8.859, 4.359, 22.624], [0.11, 0.224, 22.326], [0.116, 6.949, 23.719], [7.226, 8.108, 19.975], [5.333, 8.926, 20.334], [7.113, 5.474, 22.339], [9.01, 0.182, 18.755], [7.113, 0.225, 22.333], [5.365, 5.805, 24.15], [0.095, 2.946, 22.135], [3.612, 1.696, 23.719], [8.986, 6.936, 20.118], [1.86, 0.556, 24.136], [7.278, 4.031, 18.396], [5.359, 2.993, 24.104], [1.822, 9.365, 20.422], [1.87, 8.249, 24.082], [3.629, 8.198, 22.131], [0.107, 1.697, 23.718], [8.763, 5.768, 16.763], [3.62, 6.951, 23.718], [-0.043, 4.234, 18.535], [8.866, 8.246, 24.096], [9.942, 5.056, 14.51], [1.866, 5.809, 24.142], [1.854, 2.995, 24.085], [5.366, 9.61, 22.614], [0.168, 8.062, 19.916], [8.862, 0.551, 24.144], [3.615, 0.225, 22.324], [5.37, 8.247, 24.094], [8.698, 5.492, 18.754], [7.056, 2.963, 20.061], [5.365, 4.36, 22.627], [3.263, 8.967, 18.242], [3.818, 2.854, 20.017], [1.85, 3.891, 20.384], [5.322, 5.278, 17.903], [5.357, 0.55, 24.142], [5.4, 4.192, 20.515], [3.78, 6.345, 18.935], [7.11, 1.697, 23.726], [5.564, 1.748, 19.704], [8.861, 9.61, 22.617], [8.674, 1.7, 20.071], [8.868, 5.803, 24.148], [3.62, 2.946, 22.138], [7.245, 10.476, 12.907], [3.617, 5.473, 22.334], [1.869, 0.013, 18.3], [3.537, 3.679, 13.519], [2.57, 0.409, 16.53], [1.768, 5.183, 16.644], [8.853, 2.994, 24.102], [7.108, 2.944, 22.141], [1.864, 9.615, 22.611], [8.945, 9.431, 20.505], [0.112, 5.471, 22.333], [3.46, 8.027, 19.979], [3.03, 1.236, 19.3], [-0.063, 2.895, 19.995], [6.776, 6.456, 18.943], [8.837, 4.211, 20.518], [7.503, 9.228, 18.406], [1.932, 5.341, 18.774], [0.332, 6.769, 18.157], [0.11, 8.196, 22.133], [7.118, 6.951, 23.726], [0.146, 6.153, 16.192], [7.119, 8.195, 22.136], [7.319, 7.77, 11.248], [6.161, 5.535, 14.583], [5.219, 6.835, 12.748], [3.506, 8.491, 15.581], [5.409, 0.106, 17.932], [5.124, 6.651, 16.529], [3.083, 2.96, 15.913], [0.318, 1.405, 18.721], [8.572, 9.335, 15.413], [0.94, 4.225, 11.42], [8.019, 1.012, 17.301], [8.238, 3.056, 16.036], [3.564, 3.958, 18.361], [0.062, 9.38, 18.294], [9.03, 1.521, 14.102]]}, "run_times": ["melt and quench of 2 cells with the learned potential PET-MAD, 64 runs (159 atoms): 1,761 to 6,635 s each on 4 vCPUs (AMD EPYC, Intel Xeon).", "r²SCAN relaxation, 123 runs (159 atoms): 126 to 4,817 s each on 16 vCPUs (AMD EPYC, Intel Xeon).", "HSE06 single point, 4 runs (159 atoms): 655 to 1,001 s each on 16 vCPUs (Intel Xeon)."]}